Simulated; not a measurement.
{"formula": "Y2Pd3PtGa4", "space_group": "P-4m2", "property": "optical response and colour of a metal", "method": {"name": "r²SCAN", "program": "dft", "known_error": "In our tests on 21 metals, its reflectance near 633 nm missed the measured one by 4 percentage points in the median, but by 19 to 28 in copper, TiN and AuAl₂, and in an earlier test by 38 in VN."}, "notes": ["The spectrum is that of independent particles, without local fields or spin–orbit coupling. The free electrons' damping isn't calculated, but taken as 0.1 eV. The transitions between bands are smeared by 0.1 eV, and their lifetimes, which would smooth peaks and dips, are left out.", "A reflectance is a flat surface's at normal incidence, and the colour is that of its mirror reflection in daylight. They and ε are means over polarisations. The film is free-standing and has that mean ε, and the sunlight is AM1.5G. The sphere is far smaller than the wavelength, and a value for a range is a mean over photon energy.", "The lowest plasmon is taken as the first energy at which ε₁ rises through zero with an ε₂ under 2, or under 5 if that zero is sharp. The strongest peak of energy loss can lie far higher. Over 8 eV ε₁ often grazes zero, so the plasmon can be many eV wide, and another zero could have counted. Its energy hasn't been tested against measurement."], "values": {"unscreened_plasma_energy_of_free_electrons_eV": 4.67, "least_unscreened_plasma_energy_over_polarisations_eV": 3.46, "polarisation_of_plasmon_and_onset": "across c", "lowest_plasmon_eV": 13.73, "interband_onset_eV": null, "reflectance_percent": {"450 nm": 43, "550 nm": 55, "633 nm": 66, "650 nm": 67}, "permittivity_at_633_nm": {"ε1": -9.0, "ε2": 11}, "interband_ε2": {"0.5 eV": 96, "0.75 eV": 59, "1 eV": 37, "1.25 eV": 25, "1.5 eV": 17, "2 eV": 10, "3 eV": 6.7, "5 eV": 6.6}, "plasmonic_quality_−ε1/ε2_at_633_nm": 0.8, "colour_CIELAB": {"L*": 80, "a*": 4, "b*": 12, "C*": 13}, "sunlight_absorbed_by_an_opaque_piece_percent": 34, "daylight_through_a_10_nm_film_percent": 39, "width_of_hyperbolic_range_eV": 0.0, "absorption_of_a_small_sphere_in_water_um2_per_um3": {"400 to 700 nm": 27, "700 to 1350 nm": 4.6}, "mean_interband_ε2_from_800_to_2500_nm": 43}, "structure": {"cell": {"a": 4.124, "c": 10.717}, "sites": [["Y", "2g", 0, 0.5, 0.2549], ["Pd", "1a", 0, 0, 0], ["Pd", "2g", 0, 0.5, 0.6384], ["Pt", "1b", 0.5, 0.5, 0], ["Ga", "1c", 0.5, 0.5, 0.5], ["Ga", "1d", 0, 0, 0.5], ["Ga", "2g", 0, 0.5, 0.8662]], "relaxed_in": "r²SCAN", "starting_structure": "a calculated one from the Alexandria database"}, "ground_state": {"method": "r²SCAN", "program": "dft", "energy_above_hull_meV_per_atom": 42, "magnetic_order": "none"}, "notes_on_the_results": {"notes": ["The free electrons' plasma energy is 4.67 eV (5.2 across c and 3.5 along c). The plasmon is given for light polarised across c, where the crystal conducts best. That polarisation's ε₁ first rises through zero at 3.44 eV, but with an ε₂ of 7.2 that is too damped to count as a plasmon. The lowest zero that is sharp, or has little loss, is the plasmon at 13.73 eV.", "Up to 8 eV, the mean ε₂ of the transitions between bands has a local peak of 10 at 4.0 eV. For light polarised across c, the ε₂ of the transitions between bands is already over 1 at 0.3 eV, the lowest energy that is looked at, so no onset is given. A clear window, in which it stays under 1 just above the plasmon, is looked for only where the plasmon lies under 5 eV.", "At 633 nm, depending on the polarisation, it reflects 63% across c and 73% along c, a contrast of 10 points.", "The absorption of a small sphere of it in water has no strong, clear peak between 0.5 and 5 eV, but rises to 69 μm² per μm³ by 5 eV. The sphere's plasmon needs ε₁ near −3.5 and a small ε₂.", "From 5.12 eV to 5.90 eV, ε₁ is negative for one polarisation and positive for another, and that is the widest of several such stretches. But to count as hyperbolic it has to be larger in size than ε₂ in both, and no such range is 0.05 eV wide. Within that stretch it comes nearest at 5.72 eV, where ε is 0.56 + 5.8i across c and −2.9 + 5.4i along c."]}, "run_times": {"this_property": ["r²SCAN single point with independent-particle optics (10 atoms, 324 k-points, 162-point k-mesh for the optics, 161 bands, k·p interpolation between the k-points): 2.5 min on 4 vCPUs (AMD EPYC)."]}}